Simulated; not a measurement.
{"material": "YAl₀.₂₅In₀.₇₅O₃/PbHfO₃ on BaHf₀.₅Ge₀.₅O₃(001)", "family": "junctions of perovskite oxides", "design": {"substrate": "BaHf0.5Ge0.5O3", "face": "001", "first": "YAl0.25In0.75O3", "second": "PbHfO3"}, "junction": "YAl₀.₂₅In₀.₇₅O₃/PbHfO₃ on BaHf₀.₅Ge₀.₅O₃(001)", "structure": "perovskite", "substrate": "BaHf₀.₅Ge₀.₅O₃", "face": "(001)", "method": {"program": "dft", "version": "0.2.0 for most permittivities and relaxations of superlattices", "settings": "PAW at 520 eV. Each layer is relaxed in r²SCAN as a strained bulk crystal. Its band edges are those of a dielectric-dependent hybrid, which is PBE0 with its share of exact exchange set once to the inverse of the layer's electronic permittivity in r²SCAN. r²SCAN adds the shifts from a finer k-mesh and from spin–orbit coupling. The potentials at the atoms of an r²SCAN superlattice line up the two layers, whose middles are held while the interfaces relax, and the barriers are the mean of its two interfaces'."}, "check_against_measurements": {"summary": "The barrier for holes was compared with five measured junctions (Schafranek et al., 2011; Treske et al., 2015; Baniecki et al., 2017; Kim et al., 2019; Hoffmann et al., 2026), which are too few for a verdict. Two of the five are photoemission values that their authors think 0.3 and 0.4 eV too small, and two more junctions were left out since laboratories disagree. Its mean error was 0.58 eV in a value, more than the measured values' mean size of 0.34 eV, and 0.43 eV in a change between two junctions, which beats predicting no change (0.73 eV) only through one of the five. Two barriers calculated as 1.1 eV were measured as 0.16 and 0.30 eV, and one calculated as −0.54 eV as 0.15 eV. HSE06, which hadn't been chosen beforehand, did better on the same five, with 0.37 eV in a value and 0.16 eV in a change. The barrier for electrons did worse than predicting no change, with a mean error of 1.2 eV on six junctions, whose values were derived from valence offsets and gaps, or from tunnelling fits that their authors call underestimates (Kim et al., 2017 and 2019; Cho et al., 2021). Alloys and the gaps are unchecked.", "properties": {"barrier for holes": {"bar": "missed, with too few cases, an error in a change of 0.43 eV, against a bar of 0.35 and 0.73 for predicting no change, and an error in a value of 0.58 eV, against a bar of 0.17", "least_change_taken_as_resolved": "0.75 eV"}}, "failed": {"barrier for electrons": "an error in a change of 0.83 eV, against a bar of 0.13 and 0.27 for predicting no change"}}, "warnings": "An alloy is one small ordered cell, the interfaces are undoped, and the atoms don't vibrate. Whether a layer could be grown, or would relax its strain, separate or take another structure, is untested. Each bulk layer keeps a centre of inversion, so a ferroelectric is calculated unpolarised. The superlattice's free planes can polarise. In five junctions with a titanate, barring their moves in the plane changed the r²SCAN line-up by up to 0.05 eV. Relaxed in the DFT code's r²SCAN, eleven alloys' lattice constants lay from 0.1% below to 0.8% above the interpolated ones, so an alloy's strains can be out by that much. Two B cations in equal amounts are in rock-salt order, whose gap may be far from a random alloy's. The layers share an AO plane at one interface and a BO₂ plane at the other, and the barriers are the mean of the two. Those planes leave no charge even where the cations' valences differ, so any electron gas is left out.", "definitions": "The barrier for electrons is the second layer's conduction edge less the first's, and that for holes is the first's valence edge less the second's. Of the four methods, the last is the result, and the only one that the check against measurements speaks of. The substrate only sets the lattice in the plane. Strain is positive under tension, against a lattice that in an alloy is interpolated linearly between calculated ones.", "barriers_from_the_first_layer_into_the_second_eV": {"r²SCAN": {"electrons": -0.325, "holes": -0.176}, "HSE06": {"electrons": -0.354, "holes": -0.483}, "dielectric-dependent hybrid": {"electrons": -0.518, "holes": -0.79}, "that hybrid with spin–orbit coupling": {"electrons": -0.895, "holes": -0.783}}, "calculated_alignment": "straddling (type I)", "layers": [{"material": "YAl₀.₂₅In₀.₇₅O₃", "is_an_ordered_model_of_an_alloy": true, "strains_along_the_cell_vectors_in_the_plane_percent": [2.82, 2.82], "principal_strains_in_the_plane_percent": [2.82, 2.82], "strain_along_the_growth_percent": -2.28, "mean_bonds_A": {"In–O": 2.173, "Al–O": 1.982}, "mean_B_O_B_angles_degrees": {"in the plane": 141.5, "across the plane": 134.3}, "electronic_permittivity_r2scan": 4.18, "share_of_exact_exchange": 0.239, "orbitals_of_the_edges_r2scan": {"valence": {"O 2p": 0.964, "In 4d": 0.023, "Y 4d": 0.008}, "conduction": {"O 2s": 0.263, "O 2p": 0.144, "In 5s": 0.302, "Al 3s": 0.028, "Y 4s": 0.01, "Y 5s": 0.24, "Y 4d": 0.013}}, "gap_eV": {"r²SCAN": 3.612, "HSE06": 4.512, "dielectric-dependent hybrid": 5.137, "that hybrid with spin–orbit coupling": 5.138}, "structure_before_relaxing_A": {"symbols": ["O", "O", "O", "O", "O", "O", "O", "O", "O", "O", "O", "O", "In", "In", "In", "Al", "Y", "Y", "Y", "Y"], "cell": [[5.724, 0.0, 0.0], [0.0, 5.724, 0.0], [0.0, 0.0, 7.742714]], "positions": [[1.2879, 1.5741, -0.193566], [4.1499, 1.2879, 0.193566], [1.5741, 4.4361, -0.193566], [4.4361, 4.1499, 0.193566], [0.286203, 0.0, 1.935678], [2.575797, 2.862, 1.935678], [1.2879, 1.5741, 4.064923], [4.1499, 1.2879, 3.677791], [1.5741, 4.4361, 4.064923], [4.4361, 4.1499, 3.677791], [-0.286203, 0.0, 5.807035], [3.148203, 2.862, 5.807035], [0.0, 0.0, 0.0], [2.862, 2.862, 0.0], [0.0, 0.0, 3.871357], [2.862, 2.862, 3.871357], [2.862, 0.0, 1.935678], [0.0, 2.862, 1.935678], [2.862, 0.0, 5.807035], [0.0, 2.862, 5.807035]]}, "structure_after_relaxing_A": {"symbols": ["O", "O", "O", "O", "O", "O", "O", "O", "O", "O", "O", "O", "In", "In", "In", "Al", "Y", "Y", "Y", "Y"], "cell": [[5.724, 0.0, 0.0], [0.0, 5.724, 0.0], [-0.050219, 0.134125, 7.693709]], "positions": [[0.976192, 1.967166, 7.187455], [3.876046, 1.022773, 0.455291], [1.797735, 4.835351, 7.238417], [4.697589, 3.890959, 0.506254], [0.754199, 0.410586, 1.945266], [2.154918, 3.216183, 2.070878], [1.176863, 1.912751, 4.305945], [3.841591, 1.238758, 3.376151], [1.832189, 4.619367, 4.317558], [4.496918, 3.945374, 3.387764], [4.919582, -0.276461, 5.748443], [3.518863, 2.641942, 5.622831], [0.0, 0.0, 0.0], [2.862, 2.862, 0.0], [-0.02511, 0.067062, 3.846854], [2.83689, 2.929062, 3.846854], [2.904887, -0.321196, 1.982996], [-0.036696, 2.592769, 1.994109], [2.768894, 0.455321, 5.710712], [-0.013523, 3.265356, 5.699599]]}}, {"material": "PbHfO₃", "is_an_ordered_model_of_an_alloy": false, "strains_along_the_cell_vectors_in_the_plane_percent": [-1.55, -1.55], "principal_strains_in_the_plane_percent": [-1.55, -1.55], "strain_along_the_growth_percent": 1.35, "mean_bonds_A": {"Hf–O": 2.08}, "mean_B_O_B_angles_degrees": {"in the plane": 156.8, "across the plane": 162.1}, "electronic_permittivity_r2scan": 5.78, "share_of_exact_exchange": 0.173, "orbitals_of_the_edges_r2scan": {"valence": {"O 2p": 0.757, "Pb 6s": 0.235}, "conduction": {"O 2s": 0.152, "O 2p": 0.084, "Hf 5s": 0.01, "Hf 6s": 0.006, "Hf 5d": 0.049, "Pb 6p": 0.698}}, "gap_eV": {"r²SCAN": 3.112, "HSE06": 3.675, "dielectric-dependent hybrid": 3.829, "that hybrid with spin–orbit coupling": 3.46}, "structure_before_relaxing_A": {"symbols": ["O", "O", "O", "O", "O", "O", "O", "O", "O", "O", "O", "O", "Hf", "Hf", "Hf", "Hf", "Pb", "Pb", "Pb", "Pb"], "cell": [[5.724, 0.0, 0.0], [0.0, 5.724, 0.0], [0.0, 0.0, 8.299324]], "positions": [[1.2879, 1.5741, -0.207489], [4.1499, 1.2879, 0.207489], [1.5741, 4.4361, -0.207489], [4.4361, 4.1499, 0.207489], [0.286192, 0.0, 2.074831], [2.575808, 2.862, 2.074831], [1.2879, 1.5741, 4.357151], [4.1499, 1.2879, 3.942173], [1.5741, 4.4361, 4.357151], [4.4361, 4.1499, 3.942173], [-0.286192, 0.0, 6.224493], [3.148192, 2.862, 6.224493], [0.0, 0.0, 0.0], [2.862, 2.862, 0.0], [0.0, 0.0, 4.149662], [2.862, 2.862, 4.149662], [2.862, 0.0, 2.074831], [0.0, 2.862, 2.074831], [2.862, 0.0, 6.224493], [0.0, 2.862, 6.224493]]}, "structure_after_relaxing_A": {"symbols": ["O", "O", "O", "O", "O", "O", "O", "O", "O", "O", "O", "O", "Hf", "Hf", "Hf", "Hf", "Pb", "Pb", "Pb", "Pb"], "cell": [[5.724, 0.0, 0.0], [0.0, 5.724, 0.0], [0.0, 0.0, 8.33315]], "positions": [[1.18701, 1.673716, 8.101652], [4.04901, 1.188284, 0.231497], [1.67499, 4.535716, 8.101652], [4.53699, 4.050284, 0.231497], [0.326198, 0.040584, 2.083287], [2.535802, 2.902584, 2.083287], [1.18701, 1.673716, 4.398072], [4.04901, 1.188284, 3.935077], [1.67499, 4.535716, 4.398072], [4.53699, 4.050284, 3.935077], [5.397802, -0.040584, 6.249862], [3.188198, 2.821416, 6.249862], [0.0, -0.0, 0.0], [2.862, 2.862, 0.0], [0.0, -0.0, 4.166575], [2.862, 2.862, 4.166575], [2.856784, -0.084843, 2.083287], [0.005216, 2.777157, 2.083287], [2.867216, 0.084843, 6.249862], [-0.005216, 2.946843, 6.249862]]}}], "superlattice": {"thicknesses_A": {"PbHfO₃": 22.9, "YAl₀.₂₅In₀.₇₅O₃": 25.0}, "atoms_held": [1, 3, 6, 8, 11, 14, 17, 20, 23, 26, 29, 31, 34, 36, 39, 42, 45, 48, 51, 53, 56, 59, 63, 66, 70, 73, 76, 79, 82, 85, 89, 92, 95, 98, 102, 105, 108, 111, 115, 118], "structure_before_relaxing_A": {"symbols": ["O", "O", "O", "O", "O", "O", "O", "O", "O", "O", "O", "O", "O", "O", "O", "O", "O", "O", "O", "O", "O", "O", "O", "O", "O", "O", "O", "O", "O", "O", "O", "O", "O", "Hf", "Hf", "Hf", "Hf", "Hf", "Hf", "Hf", "Hf", "Hf", "Hf", "Hf", "Pb", "Pb", "Pb", "Pb", "Pb", "Pb", "Pb", "Pb", "Pb", "Pb", "Pb", "O", "O", "O", "O", "O", "O", "O", "O", "O", "O", "O", "O", "O", "O", "O", "O", "O", "O", "O", "O", "O", "O", "O", "O", "O", "O", "O", "O", "O", "O", "O", "O", "O", "O", "O", "O", "O", "O", "O", "In", "In", "In", "In", "In", "In", "In", "In", "In", "In", "Al", "Al", "Al", "Y", "Y", "Y", "Y", "Y", "Y", "Y", "Y", "Y", "Y", "Y", "Y", "Y"], "cell": [[5.724, 0.0, 0.0], [0.0, 5.724, 0.0], [-0.163212, 0.435906, 47.920717]], "positions": [[1.023798, 2.109622, 47.689219], [1.18701, 1.673716, 8.101652], [1.18701, 1.673716, 16.434802], [4.04901, 1.188284, 8.564647], [4.04901, 1.188284, 16.897797], [1.511778, 4.971622, 47.689219], [1.67499, 4.535716, 8.101652], [1.67499, 4.535716, 16.434802], [4.53699, 4.050284, 8.564647], [4.53699, 4.050284, 16.897797], [0.326198, 0.040584, 2.083287], [0.326198, 5.764584, 10.416437], [0.326198, 5.764584, 18.749587], [2.535802, 2.902584, 2.083287], [2.535802, 2.902584, 10.416437], [2.535802, 2.902584, 18.749587], [1.18701, 1.673716, 4.398072], [1.18701, 1.673716, 12.731222], [1.18701, 1.673716, 21.064372], [4.04901, 1.188284, 3.935077], [4.04901, 1.188284, 12.268227], [4.04901, 1.188284, 20.601377], [1.67499, 4.535716, 4.398072], [1.67499, 4.535716, 12.731222], [1.67499, 4.535716, 21.064372], [4.53699, 4.050284, 3.935077], [4.53699, 4.050284, 12.268227], [4.53699, 4.050284, 20.601377], [5.397802, 5.683416, 6.249862], [5.397802, 5.683416, 14.583012], [3.188198, 2.821416, 6.249862], [3.188198, 2.821416, 14.583012], [3.188198, 2.821416, 22.916162], [-0.0, 0.0, 0.0], [-0.0, 5.724, 8.33315], [-0.0, 5.724, 16.6663], [2.862, 2.862, 8.33315], [2.862, 2.862, 16.6663], [-0.0, 5.724, 4.166575], [-0.0, 5.724, 12.499725], [-0.0, 5.724, 20.832875], [2.862, 2.862, 4.166575], [2.862, 2.862, 12.499725], [2.862, 2.862, 20.832875], [2.856784, 5.639157, 2.083287], [2.856784, 5.639157, 10.416437], [2.856784, 5.639157, 18.749587], [0.005216, 2.777157, 2.083287], [0.005216, 2.777157, 10.416437], [0.005216, 2.777157, 18.749587], [2.867216, 0.084843, 6.249862], [2.867216, 5.808843, 14.583012], [-0.005216, 2.946843, 6.249862], [-0.005216, 2.946843, 14.583012], [-0.005216, 2.946843, 22.916162], [1.013856, 1.866572, 24.333336], [0.963637, 2.000697, 32.027045], [0.913418, 2.134822, 39.720754], [3.863491, 1.056304, 25.294881], [3.813272, 1.190429, 32.98859], [3.763053, 1.324554, 40.682299], [3.876046, 1.022773, 0.455291], [1.835399, 4.734757, 24.384298], [1.78518, 4.868882, 32.078007], [1.734961, 5.003007, 39.771716], [4.685034, 3.92449, 25.345844], [4.634815, 4.058615, 33.039553], [4.584596, 4.19274, 40.733262], [4.697589, 3.890959, 0.506254], [0.741644, 0.444117, 26.784856], [0.691425, 0.578242, 34.478565], [0.641206, 0.712367, 42.172274], [2.142363, 3.249714, 26.910468], [2.092144, 3.383839, 34.604177], [2.041925, 3.517964, 42.297886], [1.164308, 1.946282, 29.145535], [1.114089, 2.080407, 36.839244], [1.06387, 2.214532, 44.532953], [3.829036, 1.272289, 28.215741], [3.778817, 1.406414, 35.90945], [3.728598, 1.540539, 43.603159], [1.819634, 4.652898, 29.157148], [1.769415, 4.787023, 36.850857], [1.719196, 4.921148, 44.544566], [4.484363, 3.978905, 28.227354], [4.434144, 4.11303, 35.921063], [4.383925, 4.247155, 43.614772], [4.957246, 5.346945, 22.894324], [4.907027, 5.48107, 30.588033], [4.856808, 5.615195, 38.281742], [4.806589, 5.74932, 45.975451], [3.506308, 2.675473, 30.462421], [3.456089, 2.809598, 38.15613], [3.40587, 2.943723, 45.849839], [-0.012555, 5.757531, 24.83959], [-0.062774, 5.891656, 32.533299], [-0.112993, 6.025781, 40.227008], [2.849445, 2.895531, 24.83959], [2.799226, 3.029656, 32.533299], [2.749007, 3.163781, 40.227008], [2.862, 2.862, 0.0], [-0.037665, 5.824593, 28.686444], [-0.087884, 5.958718, 36.380153], [-0.138103, 6.092843, 44.073862], [2.824335, 2.962593, 28.686444], [2.774116, 3.096718, 36.380153], [2.723897, 3.230843, 44.073862], [2.892332, 5.436335, 26.822586], [2.842113, 5.57046, 34.516295], [2.791894, 5.704585, 42.210004], [-0.049251, 2.6263, 26.833699], [-0.09947, 2.760425, 34.527408], [5.574311, 2.89455, 42.221117], [2.806558, 0.354727, 22.856593], [2.756339, 0.488852, 30.550302], [2.70612, 0.622977, 38.244011], [2.655901, 0.757102, 45.93772], [-0.026078, 3.298887, 30.539189], [-0.076297, 3.433012, 38.232898], [-0.126516, 3.567137, 45.926607]]}, "structure_after_relaxing_A": {"symbols": ["O", "O", "O", "O", "O", "O", "O", "O", "O", "O", "O", "O", "O", "O", "O", "O", "O", "O", "O", "O", "O", "O", "O", "O", "O", "O", "O", "O", "O", "O", "O", "O", "O", "Hf", "Hf", "Hf", "Hf", "Hf", "Hf", "Hf", "Hf", "Hf", "Hf", "Hf", "Pb", "Pb", "Pb", "Pb", "Pb", "Pb", "Pb", "Pb", "Pb", "Pb", "Pb", "O", "O", "O", "O", "O", "O", "O", "O", "O", "O", "O", "O", "O", "O", "O", "O", "O", "O", "O", "O", "O", "O", "O", "O", "O", "O", "O", "O", "O", "O", "O", "O", "O", "O", "O", "O", "O", "O", "O", "In", "In", "In", "In", "In", "In", "In", "In", "In", "In", "Al", "Al", "Al", "Y", "Y", "Y", "Y", "Y", "Y", "Y", "Y", "Y", "Y", "Y", "Y", "Y"], "cell": [[5.724, 0.0, 0.0], [0.0, 5.724, 0.0], [-0.163212, 0.435906, 47.920717]], "positions": [[0.955243, 2.052739, 47.364064], [1.18701, 1.673716, 8.101652], [1.21442, 1.654123, 16.401091], [4.04901, 1.188284, 8.564647], [4.078103, 1.224582, 16.916258], [1.485183, 5.007884, 47.360967], [1.67499, 4.535716, 8.101652], [1.653127, 4.519452, 16.394339], [4.53699, 4.050284, 8.564647], [4.521219, 4.073663, 16.901561], [0.270578, -0.033944, 2.069885], [0.326198, 5.764584, 10.416437], [0.367732, 5.754841, 18.738776], [2.534274, 2.671084, 2.094772], [2.535802, 2.902584, 10.416437], [2.496022, 2.887164, 18.739881], [1.25233, 1.583528, 4.464852], [1.18701, 1.673716, 12.731222], [1.322017, 1.598617, 21.18072], [4.06598, 1.189003, 3.964496], [4.04901, 1.188284, 12.268227], [4.105631, 1.255782, 20.461979], [1.599086, 4.452153, 4.426069], [1.67499, 4.535716, 12.731222], [1.77325, 4.64207, 21.268659], [4.515672, 4.048672, 3.951201], [4.53699, 4.050284, 12.268227], [4.563012, 4.084792, 20.445482], [5.380828, 5.657152, 6.259101], [5.397802, 5.683416, 14.583012], [3.196471, 2.78526, 6.255305], [3.188198, 2.821416, 14.583012], [3.384003, 2.594668, 22.775557], [-0.028964, -0.002189, 0.015973], [0.0, 5.724, 8.33315], [0.014642, 5.730467, 16.666131], [2.862, 2.862, 8.33315], [2.846781, 2.881725, 16.661489], [-0.000724, 5.730018, 4.189782], [0.0, 5.724, 12.499725], [-0.011041, 5.753145, 20.821515], [2.850589, 2.883515, 4.171079], [2.862, 2.862, 12.499725], [2.89118, 2.952668, 20.806238], [2.868674, 5.906755, 2.108136], [2.856784, 5.639157, 10.416437], [2.896093, 5.748225, 18.733929], [-0.017792, 2.90292, 2.1285], [0.005216, 2.777157, 10.416437], [-0.049866, 2.802269, 18.684611], [2.85873, 0.132254, 6.250599], [2.867216, 5.808843, 14.583012], [-0.005673, 2.970014, 6.255613], [-0.005216, 2.946843, 14.583012], [0.038781, 3.0021, 22.901456], [1.27362, 1.64647, 24.278696], [0.963637, 2.000697, 32.027045], [0.929197, 2.138047, 39.710417], [4.065774, 1.148736, 25.414857], [3.813272, 1.190429, 32.98859], [3.783686, 1.343199, 40.694905], [3.896494, 0.965444, 0.149813], [2.013693, 4.775332, 24.477541], [1.78518, 4.868882, 32.078007], [1.751025, 5.016636, 39.781636], [4.742073, 3.93619, 25.37444], [4.634815, 4.058615, 33.039553], [4.601982, 4.197719, 40.723535], [4.79144, 3.833015, 0.199098], [0.778223, 0.418791, 26.798255], [0.691425, 0.578242, 34.478565], [0.650484, 0.731567, 42.159906], [2.134321, 3.234312, 26.926113], [2.092144, 3.383839, 34.604177], [2.057098, 3.527109, 42.286742], [1.146103, 1.937895, 29.149082], [1.114089, 2.080407, 36.839244], [1.065214, 2.236098, 44.520316], [3.829099, 1.25544, 28.250169], [3.778817, 1.406414, 35.90945], [3.726598, 1.543446, 43.618086], [1.815011, 4.631069, 29.17792], [1.769415, 4.787023, 36.850857], [1.739686, 4.952857, 44.504419], [4.466192, 3.966312, 28.241005], [4.434144, 4.11303, 35.921063], [4.405639, 4.260722, 43.615166], [5.021223, 5.719877, 22.771406], [4.909897, 5.471261, 30.591859], [4.856808, 5.615195, 38.281742], [4.857471, 5.805966, 45.977108], [3.494721, 2.671323, 30.472374], [3.456089, 2.809598, 38.15613], [3.381992, 2.993257, 45.815588], [0.05594, 5.692785, 24.817208], [-0.062774, 5.891656, 32.533299], [-0.105804, 6.034816, 40.220918], [2.892369, 2.881696, 24.910911], [2.799226, 3.029656, 32.533299], [2.760223, 3.172141, 40.222181], [2.886136, 2.91479, -0.042189], [-0.021955, 5.787119, 28.688781], [-0.087884, 5.958718, 36.380153], [-0.127336, 6.100715, 44.054927], [2.800043, 2.964546, 28.702945], [2.774116, 3.096718, 36.380153], [2.723316, 3.257261, 44.059626], [2.921427, 5.441446, 26.811026], [2.842113, 5.57046, 34.516295], [2.794066, 5.720455, 42.206574], [-0.098016, 2.564541, 26.892613], [-0.09947, 2.760425, 34.527408], [5.58559, 2.906964, 42.218384], [2.783561, 0.376997, 22.869562], [2.764609, 0.481607, 30.549631], [2.70612, 0.622977, 38.244011], [2.652284, 0.794825, 45.912619], [-0.037619, 3.287195, 30.553037], [-0.076297, 3.433012, 38.232898], [-0.11822, 3.573355, 45.943432]]}}, "run_times": ["r²SCAN relaxation of a strained layer in the DFT code, 4 runs (20 atoms): 62 to 100 s each on 16 vCPUs (Intel Xeon).", "r²SCAN bands and permittivity of a strained layer in the DFT code, 2 runs (20 atoms): 175 to 608 s each on 16 vCPUs (Intel Xeon).", "r²SCAN, HSE06, dielectric-dependent hybrid and spin–orbit levels of a strained layer in the DFT code, 2 runs (20 atoms): 192 to 299 s each on 16 vCPUs (Intel Xeon).", "r²SCAN relaxation of the superlattice (120 atoms): 403 s on 16 vCPUs (Intel Xeon)."]}